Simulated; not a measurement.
{"step": "SiH2I2* → SiHI2* + H*", "face": "Mo(111)", "about": "Part of a network of reactions for the thermal atomic layer deposition of Mo on itself. The slab was cut from the crystal at rev-vdW-DF2's lattice (a = 3.149 Å), and is 9.7 Å thick, with its lowest 50% of atoms held. In rev-vdW-DF2 its surface energy is 8% above that of the lowest face that was tried, (110). In rev-vdW-DF2's tests of this slab with Cl, CO and an adatom, a finer k-mesh than the energies' moved an energy of adsorption by up to 0.03 eV (1.5%), a wider cell (where the site was the same) by 0.010 eV (0.6%), and more held layers by 0.06 eV (3.7%), where the percentages are of those energies' mean size.", "method": "Plane-wave PAW DFT in our DFT code. rev-vdW-DF2 made the structures and vibrations, from starts that learned potentials proposed, and r²SCAN+rVV10, optB88-vdW and RPBE are single points on those structures. optB88-vdW is close kin to rev-vdW-DF2, so their agreement shows little, and RPBE has no dispersion, so it binds large fragments too weakly. A star marks what is adsorbed. Each fragment is alone in its cell on a clean face, where a film that grows is crowded and rough. Energies are electronic, with no zero-point energy unless they say so. The slab is Mo84, with its lowest 42 atoms held, in a cell of 1.20 nm² by 30 Å, with a dipole correction. Its k-mesh is 2×2 shifted for structures and 3×3 shifted for energies, which are extrapolated from a Gaussian smearing of 0.2 eV. Each energy had a search for lower electronic states. rev-vdW-DF2's also tested for a magnet, and the other methods have spin only where it found one. Wavenumbers are with the slab held still, so by the reduced mass the stretch of a bond to one of its atoms is too low, by up to about half where that atom is much the lighter. Reactants and products are each at their lowest found, and apart, from runs that aren't among those timed here. For a metal complex that any cycle doses, a whole silane, H2, O2, O3 and N2O, that is only among the forms in which it lands from the gas. Free molecules and solids were relaxed in rev-vdW-DF2 too, in cells and meshes of their own, and each method has one cutoff for them and the slab. Atoms count as bonded within 1.22 times the sum of their covalent radii plus 0.1 Å, and hollows of different stacking aren't told apart.", "search": "The learned potential PET-MAD began 18 scans and 40 guesses with the bonds half made, and refined the lowest, which it also tried at 24 other places. Another learned potential climbed from 32 copies of the lowest tops. DFT tried 2 of the lowest paths, and a lower one may exist. Moves between sites and conformers are taken to be faster than the step. One calculator jumped between all these structures, which is the likely cause of any warning on its trajectory's energy.", "known_errors": ["Against 15 barriers of small molecules on Ru, Rh, Ir and NiAl, derived from measurements (three are those of functionals that match molecular beams, one of them RPBE), the mean absolute error was 0.41 eV (46% of the mean size) in rev-vdW-DF2, 0.50 (55%) in r²SCAN+rVV10, 0.35 (39%) in optB88-vdW and 0.16 (18%) in RPBE. On average rev-vdW-DF2 put the 7 from the gas 0.56 eV (77%) too low, the 5 splittings on the surface 0.29 eV (31%) too low and the 3 recombinations 0.28 eV (22%) too high. In rev-vdW-DF2, 29 differences between them of over 0.2 eV (0.87 on average) were 58% off, and 86% had the right sign. So rev-vdW-DF2 missed our pass mark (0.2 eV and 25%, with differences under 50% off and 85% right in sign). RPBE met it. Trends between faces are barely tested. No measured case had a halogen, a precursor or a large ligand, or was on Mo or a silicide.", "A random 162 steps were searched again on PET-MAD alone, about three times as hard and from another seed. In rev-vdW-DF2 its top was over 0.1 eV lower (about 14% of a typical barrier) in 24, and that much higher in 11. Only 10 of the lower ones were converged saddles that lead to the products, and those were at most 0.5 eV lower.", "As a test of the program alone, VASP made r²SCAN+rVV10 single points on the same structures for 1099 steps of smaller fragments without spin. Its barriers differed from our DFT code's by a mean 0.004 eV (0.6% of their mean size), and by at most 0.03."], "outcome": "On the lowest proposed path DFT couldn't converge this step's saddle, so the barrier is only an estimate, which may be too high or too low. The top is no stationary point: DFT relaxed it with its reacting coordinates held where PET-MAD's path was highest, and with springs on any other bond within the adsorbate that was about to part. Its distances from the slab were held too, as a first relaxation slid away from that point or was otherwise unsound. ", "reaction_energy_eV": {"rev-vdW-DF2": -2.27, "r²SCAN+rVV10": -2.56, "optB88-vdW": -2.17, "RPBE": -2.24, "range": "0.39 eV, 17% of their mean size (0.39 eV without RPBE)", "signs": "agree"}, "in_rev-vdW-DF2": {"apart": {"SiH2I2*": "I to 1 Mo (×2); H to 1 Mo", "H*": "H to 2 Mo", "SiHI2*": "I to 1 Mo (×2); Si to 4 Mo; H to 1 Mo"}, "at_the_top": {"bonds_to_the_slab_Å": {"I1–Mo(s)": [2.97, 2.97, 3.12]}, "own_bonds_Å": {"I1–Si2": 2.81, "Si2–H3": 1.5, "Si2–H4": 1.48, "Si2–I5": 2.46}, "bader_charge_e": -0.32, "bader_charges_e": {"I1": -0.37, "Si2": 1.82, "H3": -0.63, "H4": -0.63, "I5": -0.52}, "work_function_eV": {"clean": 4.27, "with_it": 4.28}, "d_band_centre_of_the_bonded_atoms_when_clean_eV": -0.14, "largest_move_of_a_slab_atom_Å": 0.08, "wavenumbers_cm-1": "31i 13i 7 21 26 68 83 117 233 334 544 604 865 2109 2189", "structure_Å": "I1 0.00 0.00 2.11; Si2 1.27 -0.88 4.45; H3 2.75 -0.94 4.26; H4 0.94 -0.09 5.66; I5 0.41 -3.17 4.73; Mo(s) -0.80 0.25 -0.74; Mo(s) 0.07 -2.16 0.07; Mo(s) 0.90 2.17 0.05"}}, "notes": ["SiH2I2* is taken as it lands from the gas, with no full bond from its Si to the slab. A form with one may be much lower, and may be the one in which it lands on another face."], "doubts": ["Some of these results are doubtful; see the notes after them."], "notes_on_the_results": {"doubts": ["On PET-MAD the molecule broke as it landed in 102 of 112 tries, so it probably also has a faster way to split than this one."]}, "run_times": ["a search for a fragment's poses with the learned potential PET-MAD (89 atoms): 832 s on 16 vCPUs (AMD EPYC).", "a search for a step's saddles with the learned potential PET-MAD (89 atoms): 1,918 s on 16 vCPUs (AMD EPYC).", "rev-vdW-DF2 search for a saddle and its ends in our DFT code, with the learned potential PET-MAD choosing the steps, 3 runs (89 atoms): 2,245 to 3,916 s each on 16 vCPUs (AMD EPYC, Intel Xeon).", "rev-vdW-DF2 relaxation of a slab in our DFT code (84 atoms): 71 s on 16 vCPUs (Intel Xeon).", "rev-vdW-DF2 single point on a slab in our DFT code, with a search for lower electronic states, 3 runs (84 to 89 atoms): 34 to 946 s each on 16 vCPUs (AMD EPYC, Intel Xeon).", "r²SCAN+rVV10 single point on a slab in our DFT code, with a search for lower electronic states, 2 runs (84 to 89 atoms): 316 to 339 s each on 16 vCPUs (AMD EPYC, Intel Xeon).", "optB88-vdW single point on a slab in our DFT code, with a search for lower electronic states, 2 runs (84 to 89 atoms): 124 to 317 s each on 16 vCPUs (AMD EPYC, Intel Xeon).", "RPBE single point on a slab in our DFT code, with a search for lower electronic states, 2 runs (84 to 89 atoms): 67 to 162 s each on 16 vCPUs (AMD EPYC, Intel Xeon).", "searches for saddles and their ends with a learned potential, and not DFT (89 atoms): 61 s on one shared H100.", "rev-vdW-DF2 relaxation of a held top in our DFT code, with the learned potential PET-MAD choosing the steps, 2 runs (89 atoms): 187 to 227 s each on 16 vCPUs (AMD EPYC).", "rev-vdW-DF2 force constants of an adsorbate by finite differences in our DFT code (89 atoms): 734 s on 16 vCPUs (AMD EPYC)."]}